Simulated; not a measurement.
{"formula": "Zr8Rh3Ag", "space_group": "P4/mmm", "property": "relaxed structure and formation energy", "method": {"name": "r²SCAN", "program": "dft", "known_error": "On alloys and other crystals with few anions or none in our tests, it missed measured formation enthalpies by 0.05 eV per atom and volumes by 1.5% on average. Its competing phases and elements may have used any of our builds. Put on one zero, their energies agreed within 0.13 meV per atom in nine of ten, but about one magnetic run in fifty ended in another state."}, "notes": ["A learned potential took the relaxation's first steps, and DFT finished it. No distortion of lower symmetry was looked for, except any that an order of spins or orbitals brings, so the crystal may be unstable against one.", "The hull is built from a list of measured and predicted phases of these elements, in the same method. Most of those were relaxed by a learned potential and then loosely by DFT, which in a few left the potential's cell as it was.", "In our tests the cohesive energies of 22 transition metals missed by 0.4 eV per atom on average, and a compound carries its elements' errors in proportion.", "The states at the Fermi level are averaged over about 0.1 eV.", "A label such as Zr1 counts that element's sites, in the structure's order.", "The formation energy is relative to ω-Zr (lower in r²SCAN than its usual form), fcc Rh and fcc Ag.", "Our list of phases has no other structure of this formula, so none was compared."], "values": {"formation_energy_eV_per_atom": -0.469, "energy_above_hull_meV_per_atom": 0, "cohesive_energy_eV_per_atom": 5.86, "band_gap_eV": 0.0, "states_at_fermi_level_per_eV_per_atom": 0.65, "unenhanced_sommerfeld_coefficient_mJ_per_K2_per_mol_of_atoms": 1.53, "density_g_per_cm3": 8.01, "volume_Å3_per_atom": 19.81, "magnetic_order": "none", "dimensions_of_bonding": 3, "is_polar": false, "nearest_neighbours_Å": {"Zr–Rh": 2.85, "Zr–Ag": 3.02}, "neighbours": {"Zr1, Zr2 and Zr3": "4 Rh at 2.85 Å and 9 Zr at 3.09 to 3.30 Å", "Zr4": "4 Ag at 3.02 Å and 8 Zr (4 at 3.12 and 4 at 3.30 Å)", "Rh1 and Rh2": "8 Zr at 2.85 Å and 4 Rh at 3.30 Å", "Ag": "8 Zr at 3.02 Å and 4 Ag at 3.30 Å [cuboctahedron]"}, "lowest_mixture_of_other_formulas": [{"formula": "Zr4RhAg", "space_group": "P4/mmm", "share_of_atoms": 0.5, "formation_energy_eV_per_atom": -0.347, "structure_is_from": "OQMD"}, {"formula": "Zr2Rh", "space_group": "I4/mmm", "share_of_atoms": 0.5, "formation_energy_eV_per_atom": -0.591, "structure_is_by_analogy": true}], "energy_above_that_mixture_meV_per_atom": 0}, "structure": {"cell": {"a": 3.297, "c": 21.868}, "sites": [["Zr", "2g", 0, 0, 0.1677], ["Zr", "2g", 0, 0, 0.3174], ["Zr", "2h", 0.5, 0.5, 0.0748], ["Zr", "2h", 0.5, 0.5, 0.412], ["Rh", "1a", 0, 0, 0], ["Rh", "2h", 0.5, 0.5, 0.2424], ["Ag", "1b", 0, 0, 0.5]], "relaxed_in": "r²SCAN", "before_relaxation": {"source": "a calculated one, made by putting other elements into a structure from the Materials Project or the Crystallography Open Database and relaxing it with the learned potential PET-OMat", "space_group": "P4/mmm", "cell": {"a": 3.306, "c": 21.922}, "sites": [["Zr", "2g", 0, 0, 0.1674], ["Zr", "2g", 0, 0, 0.3171], ["Zr", "2h", 0.5, 0.5, 0.0747], ["Zr", "2h", 0.5, 0.5, 0.4111], ["Rh", "1a", 0, 0, 0], ["Rh", "2h", 0.5, 0.5, 0.2424], ["Ag", "1b", 0, 0, 0.5]]}}, "notes_on_the_results": {"notes": ["The Zr₂Rh in the mixture lies 7 meV per atom below a measured form, which is in space group I4/mcm (COD 1524522).", "The relaxed crystal is itself among the listed phases, one built by analogy with a form of Zr₈Pd₃Ag.", "No lower state came from starting with parallel or opposed spins."]}, "run_times": {"relaxation_and_ground_state": ["r²SCAN single point, 8 runs (12 atoms): from 12 s (128 k-points, light settings) to 35 s (50 k-points, spin-polarised) on 4 vCPUs (AMD EPYC), summing to 3.0 min.", "r²SCAN single point, 3 runs (24 atoms, spin-polarised, light settings): from 21 s (64 k-points) to 30 s (128 k-points) on 16 vCPUs (AMD EPYC), summing to 74 s.", "r²SCAN relaxation (12 atoms, 162 k-points, 5 steps): 12 s on 16 vCPUs (AMD EPYC).", "r²SCAN single point with band energies (12 atoms, 196 k-points, bands at 120 k-points): 14 s on 16 vCPUs (AMD EPYC).", "Together these used 39 vCPU-minutes."]}}